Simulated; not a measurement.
{"formula": "HfMn4Al8", "space_group": "I4/mmm", "property": "relaxed structure and formation energy", "method": {"name": "r²SCAN", "program": "dft", "known_error": "On magnetic metals in our tests, it missed measured formation enthalpies by 0.08 eV per atom and volumes by 2% on average. Its competing phases and elements may have used one too. Put on one zero, their energies agreed within 0.13 meV per atom in nine of ten, but about one magnetic run in fifty ended in another state."}, "notes": ["A learned potential took the relaxation's first steps, and DFT finished it. No distortion of lower symmetry was looked for, except any that an order of spins or orbitals brings, so the crystal may be unstable against one.", "The values with spin–orbit coupling rest on a further run, with no atom moved and the spins started along c. All the others leave it out.", "The hull is built from a list of measured and predicted phases of these elements, in the same method. Most of those were relaxed by a learned potential and then loosely by DFT, which in a few left the potential's cell as it was.", "In our tests the cohesive energies of 22 transition metals missed by 0.4 eV per atom on average, and a compound carries its elements' errors in proportion.", "The states at the Fermi level are averaged over about 0.1 eV.", "A label such as Al1 counts that element's sites, in the structure's order.", "The formation energy is relative to hcp Hf, antiferromagnetic δ-Mn (lower in r²SCAN than its usual form) and fcc Al.", "Our list of phases has no other structure of this formula, so none was compared.", "r²SCAN can give a metal moments that are too large, or that the real one lacks, and can choose the wrong order."], "caution": "Some of these results are doubtful; see the notes after them.", "structure": {"cell": {"a": 8.643, "c": 5.149}, "sites": [["Hf", "2a", 0, 0, 0], ["Mn", "8f", 0.25, 0.25, 0.25], ["Al", "8i", 0.3375, 0, 0], ["Al", "8j", 0.2802, 0.5, 0]], "relaxed_in": "r²SCAN", "before_relaxation": {"source": "a calculated one, made by putting other elements into a structure from the Materials Project or the Crystallography Open Database and relaxing it with the learned potential PET-OMat", "space_group": "I4/mmm", "cell": {"a": 8.679, "c": 4.895}, "sites": [["Hf", "2a", 0, 0, 0], ["Mn", "8f", 0.25, 0.25, 0.25], ["Al", "8i", 0.3388, 0, 0], ["Al", "8j", 0.2863, 0.5, 0]]}}, "values": {"formation_energy_eV_per_atom": -0.317, "energy_above_hull_meV_per_atom": 34, "cohesive_energy_eV_per_atom": 4.01, "band_gap_eV": 0.0, "states_at_fermi_level_per_eV_per_atom": 0.46, "unenhanced_sommerfeld_coefficient_mJ_per_K2_per_mol_of_atoms": 1.09, "density_g_per_cm3": 5.3, "volume_Å3_per_atom": 14.79, "magnetic_order": "ferromagnetic", "kind_of_order_is_decided_in_this_method": false, "net_moment_μB_per_formula_unit": 9.52, "formation_energy_with_spin_orbit_eV_per_atom": -0.316, "band_gap_with_spin_orbit_eV": 0.0, "states_at_fermi_level_with_spin_orbit_per_eV_per_atom": 0.47, "dimensions_of_bonding": 3, "is_polar": false, "nearest_neighbours_Å": {"Mn–Al": 2.53, "Hf–Al": 2.92}, "neighbours": {"Hf": "12 Al (4 at 2.92 and 8 at 3.20 Å) and 8 Mn at 3.32 Å", "Mn": "8 Al (4 at 2.53 and 4 at 2.63 Å), 2 Mn at 2.57 Å and 2 Hf at 3.32 Å [icosahedron]", "Al1": "4 Mn at 2.63 Å, 9 Al (5 at 2.77 to 2.81 and 4 at 3.25 Å) and 1 Hf at 2.92 Å", "Al2": "4 Mn at 2.53 Å, 6 Al (2 at 2.69, 2 at 2.77 and 2 at 2.80 Å) and 2 Hf at 3.20 Å [distorted icosahedron]"}, "lowest_mixture_of_other_formulas": [{"formula": "HfMn2Al5", "space_group": "I4/mmm", "share_of_atoms": 0.615, "formation_energy_eV_per_atom": -0.388, "structure_is_by_analogy": true}, {"formula": "Mn3Al5", "space_group": "I4/mmm", "share_of_atoms": 0.308, "formation_energy_eV_per_atom": -0.283, "structure_is_from": "Alexandria"}, {"formula": "MnAl", "space_group": "P4/mmm", "share_of_atoms": 0.077, "formation_energy_eV_per_atom": -0.324, "structure_is_from": "the Materials Project"}], "energy_above_that_mixture_meV_per_atom": 34}, "notes_on_the_results": {"notes": ["The relaxed crystal is itself among the listed phases, one built by analogy with a form of HfFe₄Al₈.", "The magnetic order is undecided, since the lowest states are too close to rank with confidence."]}, "run_times": {"relaxation_and_ground_state": ["The learned potential PET-OMat, first guess at the structure, which DFT may not use (13 atoms): 6 s on 4 vCPUs (AMD EPYC).", "r²SCAN single point, 5 runs: from 11 s (13 atoms, 256 k-points, light settings) to 25 s (26 atoms, 24 k-points, spin-polarised) on 4 vCPUs (AMD EPYC), summing to 86 s.", "r²SCAN single point, 14 runs (spin-polarised): from 9 s (13 atoms, 256 k-points, light settings) to 36 s (52 atoms, 64 k-points, light settings) on 16 vCPUs (AMD EPYC), summing to 4.3 min.", "r²SCAN relaxation, 4 runs (spin-polarised): from 17 s (13 atoms, 256 k-points, 7 steps) to 32 s (26 atoms, 90 k-points, 7 steps) on 16 vCPUs (AMD EPYC), summing to 1.8 min.", "r²SCAN single point (13 atoms, 256 k-points, spin-polarised, light settings): 18 s on 16 vCPUs (AMD EPYC).", "r²SCAN single point with band energies (13 atoms, 500 k-points, bands at 140 k-points, spin-polarised): 19 s on 16 vCPUs (AMD EPYC).", "r²SCAN single point with density of states (13 atoms, 6×6×6 k-mesh, 12×12×12 k-mesh for the density of states, spin-polarised): 13 s on 16 vCPUs (AMD EPYC).", "r²SCAN+SOC single point with density of states (13 atoms, 6×6×6 k-mesh, 12×12×12 k-mesh for the density of states): 2.4 min on 16 vCPUs (AMD EPYC).", "Together these used 2.6 vCPU-hours."]}}